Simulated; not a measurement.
{"what": "Decomposition of Ti(CH3CH(CH3)O)4 in the gas", "formula": "TiC12H28O4", "about": "The first step by which one uncharged molecule falls into two, in the gas, which competes with atomic layer deposition. Routes of several steps, chains of radicals, reactions between molecules and those on surfaces weren't searched, and any of them can be far faster. The molecule is a precursor, a co-reactant or a possible by-product of a cycle that deposits a conductor, and may never have been made. Formulas show which atoms are joined, and no multiple bonds.", "method": {"program": "The DFT code, in Gaussian basis sets, with all electrons and scalar relativity (X2C), but for the values that are marked as in plane waves.", "search": "The learned potential OrbMol-v2 searched each species' shapes, conformers and spins. It also ranked the breaking of every bond outside a ring, and the usual eliminations, in which an atom or group moves through a ring of up to six to another that then leaves. It sought the saddles of up to six with low products. DFT followed the loss of each ligand from a metal, and what the potential found likeliest of the rest. Retro-ene steps, those that break two bonds of a ring, and most within one alkyl group weren't searched.", "structures": "The lowest few forms of each low spin, and the saddles, were relaxed in PBE0-D3(BJ), which also gave the harmonic vibrations. That used x2c-TZVPPall on C and H, and the energies' basis on other atoms.", "energies": "Single points on those structures, each with a search for lower electronic states, in x2c-TZVPPall (quadruple zeta from K on) with added diffuse functions, and with no counterpoise correction. Open shells are unrestricted, and so is a singlet where that lowers it. Each species has the spin that is lowest in ωB97M-V, which is the main method, and a saddle has the molecule's. ωB97M(2) is a double hybrid, which can fail badly for a partly filled d shell.", "plane_waves": "Four functionals that are used on metals' surfaces are shown for comparison, and enter no rate. They are PAW single points on the same structures and spins, with 10 Å or more between periodic images, and cutoffs centred on 510 or 570 eV. RPBE has no dispersion, and optB88-vdW is close kin to rev-vdW-DF2, so their agreement shows little.", "thermal_terms": "An ideal gas of rigid rotors with unscaled harmonic vibrations, in one conformer. The entropy of modes under about 100 cm⁻¹ is damped by Grimme's formula. All the methods share these terms, and the spin–orbit shift.", "charges_and_bond_orders": "Intrinsic charges come from the DFT code's own form of intrinsic atomic orbitals, and bond orders are Wiberg–Mayer indices in similar orbitals.", "rates": "A channel with a saddle has transition-state theory's rate, with no tunnelling. One without is a rough ceiling, as no path was calculated: the equilibrium constant, times the rate at which its products would rejoin at every collision of hard spheres 5 Å across. That ceiling and kT/h cap every channel. A barrier to rejoining, a change of spin or the need to line up can make the real rate lower by powers of ten. Each is then slowed to 100 Pa of N2 by Lindemann and Hinshelwood's formula, with strong collisions and harmonic states. They're forward rates alone, and an error of 10 kJ/mol changes one 8-fold at 300 °C. The shared entropies' error can be tenfold too, and isn't in the spread."}, "check_against_measurements": "A check on 9 measured activation energies (of β-hydride elimination from alkyls of B, Al and Ga, and of the decay of SiH4, Si2H6 and GeH4) missed its marks, as only 5 gave a saddle in PBE0. With ωB97M-V added for such saddles, 9 of the same cases give one, and ωB97M-V is off by a mean of 10 kJ/mol (6.3%), and most on Si2H6, whose saddle lies under its products. Its changes between like molecules are 83% off, and too few are clear for a verdict. On 36 measured main-group bond enthalpies (nearly all to H, halogens or alkyls, and none of them to Ga or In), ωB97M-V is off by a mean of 10 kJ/mol (3.1%), and passes the marks that were set beforehand. On 30 measured transition metals' bond enthalpies (nearly all to F, Cl or methyl, and none of them to Zr or Hf), ωB97M-V is off by a mean of 18 kJ/mol (4.8%), and passes the marks that were set beforehand. Those had too few cases like this molecule's fastest channel to check it. Against 5 measured rates of silanes' and aluminium alkyls' eliminations at high pressure, the rates were off by a mean factor of 18.1 in ωB97M-V, 19.8 in PBE0-D3(BJ) and 86.0 in r²SCAN-D4. As free-energy barriers, in ωB97M-V, 8 differences between them of over 0.2 eV (0.68 on average) were 29% off, and 100% had the right sign. So ωB97M-V missed our pass mark (tenfold, with differences under 50% off and 85% right in sign). No transition metal's rate was checked, nor the slowing at low pressure.", "searched": {"starts_of_the_molecule": 52, "channels_ranked_by_the_learned_potential": 11, "saddles_sought": 5, "saddles_that_it_found": 5}, "channels": [{"reaction": "Ti(CH3CH(CH3)O)4 → TiH(CH3CH(CH3)O)3 + CH3C(CH3)O", "how": "H moves from C to Ti through a ring of 4 atoms, and the bond between that Ti and O breaks", "products_less_the_molecule": {"enthalpy_at_298_K_kJ_per_mol": {"ωB97M-V": 193.8, "PBE0-D3(BJ)": 203.9, "r²SCAN-D4": 206.2, "ωB97M(2)": 201.1}, "agreement": "They agree on its sign, and span 12 kJ/mol, or 6% of ωB97M-V's.", "the_same_in_plane_waves": {"rev-vdW-DF2": 190.8, "r²SCAN+rVV10": 207.6, "optB88-vdW": 196.3, "RPBE": 142.3}, "PBE0-D3(BJ)_entropy_at_298_K_and_1_bar_J_per_mol_K": 198}, "saddle": {"notes": "It's the lowest of 40 tries with the learned potential, refined in PBE0-D3(BJ). It was followed downhill to both sides in PBE0-D3(BJ). In ωB97M-V's enthalpy it lies below the separate products.", "over_the_molecule": {"enthalpy_at_298_K_kJ_per_mol": {"ωB97M-V": 185.0, "PBE0-D3(BJ)": 195.9, "r²SCAN-D4": 188.1, "ωB97M(2)": 190.3}, "agreement": "They agree on its sign, and span 11 kJ/mol, or 6% of ωB97M-V's.", "the_same_in_plane_waves": {"rev-vdW-DF2": 180.3, "r²SCAN+rVV10": 185.3, "optB88-vdW": 179.6, "RPBE": 179.1}, "PBE0-D3(BJ)_entropy_at_298_K_and_1_bar_J_per_mol_K": 2}, "in_PBE0-D3(BJ)": {"imaginary_wavenumber_cm⁻¹": 119, "breaking": [{"bond": "C–H", "length_Å": 2.106, "PBE0_order": 0.1}, {"bond": "Ti–O", "length_Å": 2.282, "PBE0_order": 0.22}], "forming": [{"bond": "Ti–H", "length_Å": 1.753, "PBE0_order": 0.66}], "atoms_Å": "Ti 0.000 0.000 0.000; C 1.009 -1.550 3.211; H 0.086 -2.068 2.963; H 1.702 -2.261 3.674; H 0.820 -0.752 3.927; C 1.664 -1.029 1.967; H 0.214 0.470 1.675; C 2.802 -0.069 2.137; H 2.553 0.721 2.844; H 3.085 0.350 1.175; H 3.648 -0.632 2.546; O 1.433 -1.547 0.872; C -2.373 -3.345 -0.781; H -2.858 -3.246 0.191; H -2.359 -4.401 -1.056; H -2.972 -2.805 -1.519; C -0.966 -2.781 -0.734; H -0.378 -3.343 0.004; C -0.267 -2.872 -2.077; H -0.193 -3.910 -2.407; H 0.741 -2.458 -2.010; H -0.824 -2.309 -2.830; O -1.026 -1.448 -0.304; C 1.378 0.734 -3.436; H 0.376 0.309 -3.514; H 2.104 -0.073 -3.562; H 1.513 1.453 -4.246; C 1.567 1.400 -2.086; H 0.809 2.187 -1.971; C 2.945 2.015 -1.937; H 3.713 1.245 -2.035; H 3.048 2.485 -0.958; H 3.114 2.774 -2.703; O 1.381 0.450 -1.065; C -3.245 1.259 0.773; H -3.251 0.168 0.816; H -2.780 1.639 1.684; H -4.277 1.613 0.734; C -2.472 1.723 -0.447; H -2.487 2.820 -0.481; C -3.058 1.181 -1.737; H -3.036 0.089 -1.721; H -4.092 1.509 -1.859; H -2.480 1.528 -2.594; O -1.128 1.333 -0.346"}}, "forward_rate_at_300_°C": {"log10_per_s_in_100_Pa_of_N2": {"ωB97M-V": -3.5, "PBE0-D3(BJ)": -4.5, "r²SCAN-D4": -3.8, "ωB97M(2)": -4.0}, "in_ωB97M-V": {"at_high_pressure": {"log10_per_s": -3.5, "Arrhenius_energy_kJ_per_mol": 192, "log10_of_the_prefactor_per_s": 14.0}, "log10_of_the_share_of_10_Pa_of_this_reactant_that_this_step_alone_would_split_at_equilibrium": -1.5}}}, {"reaction": "Ti(CH3CH(CH3)O)4 → Ti(CH3CH(CH2)O)(CH3CH(CH3)O)2 + CH3CH(CH3)OH", "how": "H moves from C to O through a ring of 6 atoms, and the bond between that O and Ti breaks", "products_less_the_molecule": {"enthalpy_at_298_K_kJ_per_mol": {"ωB97M-V": 217.6, "PBE0-D3(BJ)": 218.8, "r²SCAN-D4": 225.9, "ωB97M(2)": 218.4}, "agreement": "They agree on its sign, and span 8 kJ/mol, or 4% of ωB97M-V's.", "the_same_in_plane_waves": {"rev-vdW-DF2": 215.6, "r²SCAN+rVV10": 225.6, "optB88-vdW": 227.0, "RPBE": 174.1}, "PBE0-D3(BJ)_entropy_at_298_K_and_1_bar_J_per_mol_K": 182}, "saddle": {"notes": "It's the lowest of 40 tries with the learned potential, refined in PBE0-D3(BJ). Only the potential's own saddle, which lies close by, was followed downhill to both sides. In ωB97M-V's enthalpy it lies below the separate products.", "over_the_molecule": {"enthalpy_at_298_K_kJ_per_mol": {"ωB97M-V": 201.4, "PBE0-D3(BJ)": 192.6, "r²SCAN-D4": 191.4, "ωB97M(2)": 199.0}, "agreement": "They agree on its sign, and span 10 kJ/mol, or 5% of ωB97M-V's.", "the_same_in_plane_waves": {"rev-vdW-DF2": 183.5, "r²SCAN+rVV10": 186.4, "optB88-vdW": 190.2, "RPBE": 197.2}, "PBE0-D3(BJ)_entropy_at_298_K_and_1_bar_J_per_mol_K": -27}, "in_PBE0-D3(BJ)": {"imaginary_wavenumber_cm⁻¹": 872, "breaking": [{"bond": "C–H", "length_Å": 1.535, "PBE0_order": 0.32}, {"bond": "Ti–O", "length_Å": 2.048, "PBE0_order": 0.43}], "forming": [{"bond": "O–H", "length_Å": 1.128, "PBE0_order": 0.48}], "atoms_Å": "Ti 0.000 0.000 0.000; C 0.241 0.491 3.544; H 0.347 1.558 3.345; H -0.773 0.186 3.275; H 0.379 0.321 4.614; C 1.253 -0.302 2.741; H 2.263 0.005 3.037; C 1.108 -1.797 2.950; H 1.258 -2.055 4.001; H 1.842 -2.340 2.353; H 0.108 -2.120 2.652; O 1.129 0.007 1.374; C -2.131 -2.598 -1.383; H -3.082 -2.682 -0.856; H -1.948 -3.526 -1.930; H -2.210 -1.783 -2.109; C -1.005 -2.328 -0.411; H -0.906 -3.183 0.271; C 0.322 -2.013 -1.101; H 0.328 -2.382 -2.131; H 1.171 -2.467 -0.582; H 0.851 -0.683 -1.657; O -1.329 -1.187 0.381; C 1.477 0.610 -4.014; H 1.298 -0.456 -4.162; H 2.548 0.763 -3.874; H 1.166 1.137 -4.919; C 0.716 1.128 -2.812; H -0.357 0.951 -2.964; C 0.940 2.602 -2.569; H 2.003 2.799 -2.416; H 0.394 2.928 -1.684; H 0.600 3.185 -3.427; O 1.139 0.407 -1.653; C -2.935 1.853 1.275; H -3.074 0.784 1.444; H -2.322 2.257 2.081; H -3.911 2.343 1.303; C -2.262 2.077 -0.066; H -2.120 3.156 -0.217; C -3.085 1.526 -1.215; H -3.231 0.452 -1.085; H -4.064 2.007 -1.255; H -2.581 1.699 -2.167; O -0.985 1.495 -0.053"}}, "forward_rate_at_300_°C": {"log10_per_s_in_100_Pa_of_N2": {"ωB97M-V": -6.5, "PBE0-D3(BJ)": -5.7, "r²SCAN-D4": -5.5, "ωB97M(2)": -6.2}, "in_ωB97M-V": {"at_high_pressure": {"log10_per_s": -6.5, "Arrhenius_energy_kJ_per_mol": 209, "log10_of_the_prefactor_per_s": 12.6}, "log10_of_the_share_of_10_Pa_of_this_reactant_that_this_step_alone_would_split_at_equilibrium": -2.9}}}, {"reaction": "Ti(CH3CH(CH3)O)4 → Ti(CH3CH(CH3)O)3(CH3) + CH3CHO", "how": "C moves from C to Ti through a ring of 4 atoms, and the bond between that Ti and O breaks", "products_less_the_molecule": {"enthalpy_at_298_K_kJ_per_mol": {"ωB97M-V": 187.5, "PBE0-D3(BJ)": 196.0, "r²SCAN-D4": 195.3, "ωB97M(2)": 194.0}, "agreement": "They agree on its sign, and span 8 kJ/mol, or 5% of ωB97M-V's.", "the_same_in_plane_waves": {"rev-vdW-DF2": 185.2, "r²SCAN+rVV10": 197.1, "optB88-vdW": 186.8, "RPBE": 136.2}, "PBE0-D3(BJ)_entropy_at_298_K_and_1_bar_J_per_mol_K": 185}, "saddle": {"notes": "It's the lowest of 40 tries with the learned potential, refined in PBE0-D3(BJ). Only the potential's own saddle, which lies close by, was followed downhill to both sides.", "over_the_molecule": {"enthalpy_at_298_K_kJ_per_mol": {"ωB97M-V": 228.7, "PBE0-D3(BJ)": 235.9, "r²SCAN-D4": 220.4, "ωB97M(2)": 230.8}, "agreement": "They agree on its sign, and span 15 kJ/mol, or 7% of ωB97M-V's.", "the_same_in_plane_waves": {"rev-vdW-DF2": 215.1, "r²SCAN+rVV10": 216.2, "optB88-vdW": 212.2, "RPBE": 221.9}, "PBE0-D3(BJ)_entropy_at_298_K_and_1_bar_J_per_mol_K": -7}, "in_PBE0-D3(BJ)": {"imaginary_wavenumber_cm⁻¹": 210, "breaking": [{"bond": "C–C", "length_Å": 2.41, "PBE0_order": 0.22}, {"bond": "Ti–O", "length_Å": 2.162, "PBE0_order": 0.29}], "forming": [{"bond": "Ti–C", "length_Å": 2.219, "PBE0_order": 0.58}], "atoms_Å": "Ti 0.000 0.000 0.000; C 2.394 -1.301 2.466; H 1.417 -1.783 2.519; H 3.007 -1.838 1.738; H 2.873 -1.377 3.445; C 2.242 0.150 2.049; H 1.612 0.661 2.788; C 3.578 0.863 1.960; H 4.082 0.864 2.928; H 3.437 1.897 1.642; H 4.223 0.365 1.232; O 1.606 0.224 0.803; C -1.226 -2.626 -2.158; H -2.253 -2.267 -2.072; H -1.234 -3.558 -2.728; H -0.644 -1.883 -2.706; C -0.625 -2.847 -0.783; H -1.233 -3.584 -0.243; C 0.803 -3.355 -0.852; H 0.848 -4.310 -1.379; H 1.208 -3.492 0.151; H 1.431 -2.636 -1.382; O -0.677 -1.659 -0.030; C 1.942 2.058 -2.448; H 1.839 2.573 -1.491; H 1.130 2.378 -3.105; H 2.891 2.357 -2.897; C 1.894 0.555 -2.245; H 2.694 0.272 -1.547; C 2.068 -0.202 -3.547; H 1.277 0.067 -4.250; H 2.023 -1.279 -3.376; H 3.032 0.032 -4.004; O 0.672 0.195 -1.659; C -3.084 0.054 1.699; H -2.915 -0.917 1.237; H -3.416 -0.106 2.731; H -3.861 0.607 1.175; C -1.806 0.819 1.784; H -1.887 1.904 1.938; C -1.570 1.479 -0.522; H -1.808 0.966 -1.461; H -2.503 1.875 -0.129; H -0.924 2.332 -0.754; O -0.725 0.259 2.020"}}, "forward_rate_at_300_°C": {"log10_per_s_in_100_Pa_of_N2": {"ωB97M-V": -7.8, "PBE0-D3(BJ)": -8.5, "r²SCAN-D4": -7.1, "ωB97M(2)": -8.0}, "in_ωB97M-V": {"at_high_pressure": {"log10_per_s": -7.8, "Arrhenius_energy_kJ_per_mol": 238, "log10_of_the_prefactor_per_s": 13.9}, "log10_of_the_share_of_10_Pa_of_this_reactant_that_this_step_alone_would_split_at_equilibrium": -1.6}}}, {"reaction": "Ti(CH3CH(CH3)O)4 → Ti(CH3CH(CH3)O)3(CH3CHO) + CH3", "how": "a covalent bond breaks", "products_less_the_molecule": {"enthalpy_at_298_K_kJ_per_mol": {"ωB97M-V": 354.2, "PBE0-D3(BJ)": 335.6, "r²SCAN-D4": 309.1, "ωB97M(2)": 360.2}, "agreement": "They agree on its sign, and span 51 kJ/mol, or 14% of ωB97M-V's.", "the_same_in_plane_waves": {"rev-vdW-DF2": 328.0, "r²SCAN+rVV10": 311.1, "optB88-vdW": 323.4, "RPBE": 284.7}, "PBE0-D3(BJ)_entropy_at_298_K_and_1_bar_J_per_mol_K": 198}, "ceiling_on_the_forward_rate_at_300_°C": {"log10_per_s_in_100_Pa_of_N2": {"ωB97M-V": -11.8, "PBE0-D3(BJ)": -10.2, "r²SCAN-D4": -7.7, "ωB97M(2)": -12.4}, "in_ωB97M-V": {"at_high_pressure": {"log10_per_s": -11.8, "Arrhenius_energy_kJ_per_mol": 355, "log10_of_the_prefactor_per_s": 20.5}, "log10_of_the_share_of_10_Pa_of_this_reactant_that_this_step_alone_would_split_at_equilibrium": -8.9}}}, {"reaction": "Ti(CH3CH(CH3)O)4 → Ti(CH3CH(CH3)O)3 + CH3CH(CH3)O", "how": "a ligand leaves the metal", "products_less_the_molecule": {"enthalpy_at_298_K_kJ_per_mol": {"ωB97M-V": 390.0, "PBE0-D3(BJ)": 388.2, "r²SCAN-D4": 407.6, "ωB97M(2)": 409.8}, "agreement": "They agree on its sign, and span 22 kJ/mol, or 6% of ωB97M-V's.", "the_same_in_plane_waves": {"rev-vdW-DF2": 414.6, "r²SCAN+rVV10": 409.1, "optB88-vdW": 420.2, "RPBE": 344.9}, "PBE0-D3(BJ)_entropy_at_298_K_and_1_bar_J_per_mol_K": 228}, "ceiling_on_the_forward_rate_at_300_°C": {"log10_per_s_in_100_Pa_of_N2": {"ωB97M-V": -13.6, "PBE0-D3(BJ)": -13.4, "r²SCAN-D4": -15.2, "ωB97M(2)": -15.4}, "in_ωB97M-V": {"at_high_pressure": {"log10_per_s": -13.6, "Arrhenius_energy_kJ_per_mol": 392, "log10_of_the_prefactor_per_s": 22.2}, "log10_of_the_share_of_10_Pa_of_this_reactant_that_this_step_alone_would_split_at_equilibrium": -9.6}}}], "these_channels_together": {"conditions": "10 Pa of the vapour in 100 Pa of N2. In ωB97M-V at 300 °C the fastest is Ti(CH3CH(CH3)O)4 → TiH(CH3CH(CH3)O)3 + CH3C(CH3)O, which has the rate of its saddle. It's for single molecules, with no oligomer counted.", "fastest_of_them_at_300_°C": "the same in every method", "log10_of_the_forward_rate_per_s": {"100 °C": {"ωB97M-V": -12.9, "PBE0-D3(BJ)": -14.4, "r²SCAN-D4": -13.3, "ωB97M(2)": -13.6}, "200 °C": {"ωB97M-V": -7.2, "PBE0-D3(BJ)": -8.4, "r²SCAN-D4": -7.6, "ωB97M(2)": -7.8}, "300 °C": {"ωB97M-V": -3.5, "PBE0-D3(BJ)": -4.5, "r²SCAN-D4": -3.8, "ωB97M(2)": -4.0}, "400 °C": {"ωB97M-V": -0.9, "PBE0-D3(BJ)": -1.8, "r²SCAN-D4": -1.2, "ωB97M(2)": -1.3}}, "spread_across_methods_in_powers_of_ten": {"100 °C": 1.5, "200 °C": 1.2, "300 °C": 1.0, "400 °C": 0.8}, "°C_at_which_the_forward_rate_reaches_0.01_per_s": {"ωB97M-V": 355, "PBE0-D3(BJ)": 390, "r²SCAN-D4": 365, "ωB97M(2)": 370}, "°C_at_which_Ti(CH3CH(CH3)O)4 → TiH(CH3CH(CH3)O)3 + CH3C(CH3)O_alone_would_split_1%_of_10_Pa_of_its_reactant_at_equilibrium": {"ωB97M-V": 270, "PBE0-D3(BJ)": 300, "r²SCAN-D4": 305, "ωB97M(2)": 290}}, "species": [{"species": "Ti(CH3CH(CH3)O)4", "spin_in_ωB97M-V": "singlet", "in_PBE0-D3(BJ)": {"ligands": [{"ligand": "CH3CH(CH3)O", "count": 3, "distances_Å": {"Ti–O": [1.8]}, "summed_bond_order": 0.95, "intrinsic_charge_e": -0.37}, {"ligand": "CH3CH(CH3)O", "count": 1, "distances_Å": {"Ti–O": [1.784]}, "summed_bond_order": 0.98, "intrinsic_charge_e": -0.36}], "centre's_charge_e": {"intrinsic": 1.48, "Bader": 2.32}, "dipole_moment_D": 1.73, "highest_filled_level_eV": -7.35, "orbital_gap_eV": 6.82, "zero_point_energy_kJ_per_mol": 1031.5, "entropy_at_298_K_J_per_mol_K": 691, "atoms_Å": "Ti 0.000 0.000 0.000; C 1.714 -1.483 2.932; H 0.916 -1.208 3.622; H 1.338 -2.267 2.271; H 2.550 -1.884 3.509; C 2.149 -0.279 2.119; H 2.509 0.498 2.806; C 3.264 -0.617 1.146; H 4.151 -0.966 1.679; H 3.535 0.260 0.556; H 2.944 -1.404 0.459; O 1.047 0.263 1.440; C -1.496 -2.715 -1.998; H -2.496 -2.353 -1.759; H -1.591 -3.662 -2.534; H -1.013 -1.991 -2.659; C -0.676 -2.890 -0.734; H -1.182 -3.616 -0.084; C 0.726 -3.389 -1.028; H 0.695 -4.350 -1.545; H 1.289 -3.516 -0.102; H 1.253 -2.670 -1.658; O -0.621 -1.680 -0.026; C 1.304 2.448 -2.317; H 1.832 2.726 -1.404; H 0.251 2.713 -2.196; H 1.716 3.027 -3.146; C 1.441 0.961 -2.580; H 2.508 0.717 -2.683; C 0.720 0.531 -3.843; H -0.345 0.761 -3.764; H 0.831 -0.543 -4.000; H 1.123 1.050 -4.714; O 0.954 0.229 -1.490; C -3.577 0.423 0.537; H -3.348 -0.604 0.243; H -3.397 0.519 1.608; H -4.634 0.614 0.343; C -2.704 1.394 -0.235; H -2.941 2.416 0.088; C -2.927 1.297 -1.733; H -2.702 0.286 -2.084; H -3.964 1.525 -1.987; H -2.280 1.997 -2.263; O -1.352 1.176 0.070"}}, {"species": "Ti(CH3CH(CH3)O)3", "spin_in_ωB97M-V": "doublet", "spins_relaxed_in_DFT": ["doublet"], "in_PBE0-D3(BJ)": {"ligands": [{"ligand": "CH3CH(CH3)O", "count": 3, "distances_Å": {"Ti–O": [1.792]}, "summed_bond_order": 0.96, "intrinsic_charge_e": -0.41}], "centre's_charge_e": {"intrinsic": 1.23, "Bader": 1.91}, "atoms_Å": "Ti 0.000 0.000 0.000; C -2.151 -2.347 -2.261; H -1.789 -3.104 -1.564; H -2.951 -1.785 -1.773; H -2.567 -2.851 -3.137; C -1.026 -1.410 -2.658; H -0.236 -1.997 -3.147; C -1.490 -0.330 -3.616; H -0.664 0.335 -3.871; H -2.281 0.266 -3.154; H -1.881 -0.767 -4.537; O -0.471 -0.824 -1.520; C 0.599 3.655 -1.283; H 0.955 4.685 -1.343; H 0.876 3.138 -2.203; H -0.491 3.669 -1.212; C 1.189 2.947 -0.078; H 2.284 2.949 -0.171; C 0.812 3.623 1.226; H 1.174 4.653 1.250; H 1.240 3.085 2.073; H -0.274 3.635 1.341; O 0.771 1.616 -0.060; C -2.344 -1.817 2.571; H -2.751 -2.194 3.512; H -3.071 -1.132 2.130; H -2.207 -2.658 1.890; C -1.026 -1.101 2.800; H -0.315 -1.808 3.248; C -1.174 0.091 3.727; H -1.543 -0.220 4.706; H -0.215 0.592 3.861; H -1.881 0.809 3.303; O -0.494 -0.688 1.578"}}, {"species": "CH3CH(CH3)O", "spin_in_ωB97M-V": "doublet", "in_PBE0-D3(BJ)": {"bond_lengths_Å": {"C–H": [1.09, 1.11], "C–C": [1.52], "C–O": [1.36]}, "atoms_Å": "C 0.000 0.000 0.000; H 0.848 0.132 0.674; H -0.761 0.743 0.237; H 0.347 0.173 -1.021; C -0.574 -1.407 0.118; H -0.933 -1.540 1.164; C 0.446 -2.505 -0.165; H 0.807 -2.418 -1.191; H 1.303 -2.422 0.506; H -0.008 -3.488 -0.041; O -1.732 -1.568 -0.580"}}, {"species": "Ti(CH3CH(CH3)O)3(CH3CHO)", "spin_in_ωB97M-V": "doublet", "spins_relaxed_in_DFT": ["doublet"], "in_PBE0-D3(BJ)": {"ligands": [{"ligand": "CH3CH(CH3)O", "count": 3, "distances_Å": {"Ti–O": [1.789]}, "summed_bond_order": 0.98, "intrinsic_charge_e": -0.37}, {"ligand": "CH3CHO", "count": 1, "distances_Å": {"Ti–O": [1.829]}, "summed_bond_order": 0.85, "intrinsic_charge_e": -0.36}], "centre's_charge_e": {"intrinsic": 1.46, "Bader": 2.29}, "atoms_Å": "Ti 0.000 0.000 0.000; C 3.145 -0.850 1.590; H 3.050 0.129 2.063; H 4.121 -1.266 1.846; H 2.371 -1.502 2.002; C 2.991 -0.731 0.086; H 3.785 -0.076 -0.299; C 3.090 -2.074 -0.611; H 2.307 -2.745 -0.247; H 2.966 -1.956 -1.688; H 4.059 -2.540 -0.421; O 1.770 -0.122 -0.234; C -2.381 -0.436 -2.824; H -3.192 -0.472 -2.096; H -2.785 -0.683 -3.808; H -1.995 0.586 -2.853; C -1.276 -1.399 -2.437; H -1.690 -2.416 -2.403; C -0.123 -1.378 -3.422; H 0.662 -2.065 -3.105; H 0.304 -0.373 -3.480; H -0.459 -1.668 -4.419; O -0.810 -1.105 -1.150; C 0.556 2.904 -2.050; H -0.205 2.546 -2.745; H 1.408 2.221 -2.084; H 0.888 3.889 -2.384; C 0.001 2.970 -0.640; H -0.858 3.654 -0.628; C 1.033 3.463 0.356; H 0.612 3.484 1.362; H 1.898 2.796 0.356; H 1.371 4.469 0.100; O -0.481 1.709 -0.249; C -0.777 -2.904 1.997; H -1.580 -2.995 1.253; H -0.975 -3.610 2.803; H 0.147 -3.212 1.489; C -0.672 -1.526 2.519; H -0.906 -1.262 3.544; O -0.396 -0.531 1.705"}}, {"species": "CH3", "spin_in_ωB97M-V": "doublet", "in_PBE0-D3(BJ)": {"bond_lengths_Å": {"C–H": [1.08]}, "atoms_Å": "C 0.000 0.000 0.000; H 0.208 0.568 0.894; H -0.318 -1.029 0.076; H 0.110 0.460 -0.970"}}, {"species": "TiH(CH3CH(CH3)O)3", "spin_in_ωB97M-V": "singlet", "in_PBE0-D3(BJ)": {"ligands": [{"ligand": "CH3CH(CH3)O", "count": 3, "distances_Å": {"Ti–O": [1.773]}, "summed_bond_order": 1.03, "intrinsic_charge_e": -0.34}, {"ligand": "H", "count": 1, "distances_Å": {"Ti–H": [1.703]}, "summed_bond_order": 0.84, "intrinsic_charge_e": -0.32}], "centre's_charge_e": {"intrinsic": 1.33, "Bader": 2.18}, "atoms_Å": "Ti 0.000 0.000 0.000; C -0.120 -2.749 -2.669; H 0.221 -3.574 -3.297; H -1.180 -2.893 -2.454; H -0.003 -1.819 -3.230; C 0.682 -2.687 -1.383; H 0.551 -3.632 -0.839; C 2.159 -2.464 -1.634; H 2.313 -1.523 -2.167; H 2.575 -3.275 -2.235; H 2.705 -2.416 -0.691; O 0.170 -1.673 -0.561; C -3.553 -0.872 -0.030; H -2.998 -1.698 -0.482; H -3.459 -0.948 1.054; H -4.607 -0.975 -0.295; C -3.004 0.453 -0.519; H -3.566 1.269 -0.047; C -3.105 0.598 -2.026; H -2.553 -0.207 -2.517; H -2.687 1.552 -2.348; H -4.146 0.549 -2.349; O -1.666 0.599 -0.121; C 0.488 2.897 -2.132; H -0.262 3.197 -1.399; H 0.015 2.224 -2.852; H 0.831 3.785 -2.665; C 1.650 2.200 -1.452; H 2.117 2.896 -0.744; C 2.700 1.731 -2.440; H 2.257 1.045 -3.164; H 3.508 1.213 -1.922; H 3.123 2.579 -2.983; O 1.192 1.104 -0.705; H 0.353 -0.043 1.666"}}, {"species": "CH3C(CH3)O", "spin_in_ωB97M-V": "singlet", "in_PBE0-D3(BJ)": {"bond_lengths_Å": {"C–H": [1.09], "C–C": [1.51], "C–O": [1.21]}, "atoms_Å": "C 0.000 0.000 0.000; H 0.610 -0.391 0.818; H 0.644 0.311 -0.819; H -0.543 0.861 0.397; C -0.964 -1.057 -0.469; C -1.972 -1.537 0.541; H -1.468 -1.893 1.443; H -2.614 -0.707 0.847; H -2.581 -2.332 0.116; O -0.931 -1.495 -1.592"}}, {"species": "Ti(CH3CH(CH2)O)(CH3CH(CH3)O)2", "spin_in_ωB97M-V": "singlet", "in_PBE0-D3(BJ)": {"ligands": [{"ligand": "CH3CH(CH2)O", "count": 1, "distances_Å": {"Ti–C": [2.063], "Ti–O": [1.786]}, "summed_bond_order": 1.82, "intrinsic_charge_e": -0.69}, {"ligand": "CH3CH(CH3)O", "count": 2, "distances_Å": {"Ti–O": [1.79]}, "summed_bond_order": 0.98, "intrinsic_charge_e": -0.37}], "centre's_charge_e": {"intrinsic": 1.42, "Bader": 2.17}, "atoms_Å": "Ti 0.000 0.000 0.000; C -1.946 0.611 0.306; H -2.069 1.528 0.877; H -2.638 -0.165 0.624; C -1.887 0.807 -1.205; H -1.958 1.866 -1.461; C -2.892 -0.007 -1.979; H -3.903 0.339 -1.756; H -2.713 0.080 -3.051; H -2.820 -1.061 -1.701; O -0.530 0.396 -1.659; C 1.069 3.457 0.095; H 0.256 3.613 0.806; H 1.643 4.383 0.020; H 0.637 3.239 -0.885; C 1.952 2.308 0.541; H 2.379 2.547 1.524; C 3.083 2.045 -0.433; H 3.729 2.920 -0.522; H 3.688 1.201 -0.098; H 2.680 1.813 -1.422; O 1.184 1.143 0.703; C -0.792 -3.520 -0.835; H -0.824 -2.952 -1.769; H -0.723 -4.582 -1.079; H -1.725 -3.350 -0.295; C 0.394 -3.080 0.001; H 0.406 -3.659 0.934; C 1.712 -3.288 -0.719; H 2.542 -2.942 -0.103; H 1.719 -2.728 -1.658; H 1.865 -4.344 -0.948; O 0.258 -1.732 0.360"}}, {"species": "CH3CH(CH3)OH", "spin_in_ωB97M-V": "singlet", "in_PBE0-D3(BJ)": {"bond_lengths_Å": {"C–H": [1.09, 1.1], "C–C": [1.51, 1.52], "C–O": [1.42], "O–H": [0.96]}, "atoms_Å": "C 0.000 0.000 0.000; H -0.489 0.492 0.843; H -0.770 -0.396 -0.666; H 0.574 -0.848 0.383; C 0.895 0.981 -0.732; H 1.368 0.466 -1.580; C 0.130 2.174 -1.256; H 0.804 2.868 -1.759; H -0.352 2.702 -0.430; H -0.638 1.858 -1.963; O 1.907 1.492 0.125; H 2.385 0.754 0.507"}}, {"species": "Ti(CH3CH(CH3)O)3(CH3)", "spin_in_ωB97M-V": "singlet", "in_PBE0-D3(BJ)": {"ligands": [{"ligand": "CH3", "count": 1, "distances_Å": {"Ti–C": [2.082]}, "summed_bond_order": 0.88, "intrinsic_charge_e": -0.37}, {"ligand": "CH3CH(CH3)O", "count": 3, "distances_Å": {"Ti–O": [1.782]}, "summed_bond_order": 1.01, "intrinsic_charge_e": -0.35}], "centre's_charge_e": {"intrinsic": 1.43, "Bader": 2.21}, "atoms_Å": "Ti 0.000 0.000 0.000; C 0.023 -0.448 -2.033; H -0.633 0.238 -2.577; H 1.037 -0.356 -2.432; H -0.327 -1.472 -2.194; C 1.495 -1.372 3.137; H 0.536 -0.914 3.392; H 1.757 -2.081 3.924; H 2.255 -0.590 3.109; C 1.397 -2.069 1.793; H 2.370 -2.521 1.559; C 0.337 -3.152 1.784; H -0.643 -2.720 1.997; H 0.292 -3.634 0.806; H 0.554 -3.913 2.536; O 1.134 -1.126 0.788; C -3.222 1.584 0.677; H -3.421 1.501 -0.392; H -2.425 2.318 0.822; H -4.125 1.949 1.170; C -2.803 0.242 1.245; H -3.610 -0.483 1.076; C -2.515 0.313 2.733; H -3.402 0.629 3.285; H -2.203 -0.662 3.110; H -1.715 1.032 2.926; O -1.674 -0.238 0.565; C 2.826 2.228 0.577; H 3.497 2.983 0.992; H 3.004 1.282 1.094; H 3.068 2.093 -0.478; C 1.378 2.647 0.740; H 1.217 3.589 0.201; C 1.000 2.848 2.195; H 1.153 1.922 2.755; H -0.049 3.135 2.282; H 1.610 3.630 2.651; O 0.530 1.694 0.158"}}, {"species": "CH3CHO", "spin_in_ωB97M-V": "singlet", "in_PBE0-D3(BJ)": {"bond_lengths_Å": {"C–H": [1.09, 1.11], "C–C": [1.49], "C–O": [1.2]}, "atoms_Å": "C 0.000 0.000 0.000; H 0.136 1.085 -0.033; H -0.879 -0.221 -0.612; H -0.163 -0.328 1.025; C 1.198 -0.668 -0.592; H 1.428 -0.382 -1.640; O 1.891 -1.462 -0.018"}}], "relaxed_again_in_plane_waves": {"method": "From the same search, relaxed in rev-vdW-DF2 with the spin held, and with vibrations by finite differences. Its entropy is harmonic, at 1 bar, with softer modes raised to 50 cm⁻¹.", "species": [{"species": "Ti(CH3CH(CH3)O)4", "in_rev-vdW-DF2": {"spin": "singlet", "entropy_at_298_K_J_per_mol_K": 736, "wavenumbers_cm⁻¹_(imaginary_as_negative)": "11 19 27 29 35 42 43 46 50 57 62 72 134 150 181 195 213 222 225 228 235 258 264 269 272 331 346 351 358 407 418 421 426 455 468 471 479 513 587 599 601 830 832 834 837 895 896 897 897 912 912 912 913 974 978 985 1001 1110 1113 1115 1115 1116 1117 1118 1145 1147 1147 1149 1160 1313 1314 1314 1314 1315 1315 1316 1319 1342 1343 1343 1344 1357 1359 1360 1362 1427 1428 1428 1429 1431 1433 1434 1435 1439 1440 1441 1441 1453 1454 1456 1457 2873 2879 2883 2883 2937 2938 2938 2940 2942 2942 2943 2944 3004 3006 3008 3010 3012 3015 3015 3016 3017 3018 3018 3019 3019 3020 3022 3023"}}]}, "run_times": ["search over shapes, conformers and spins, with the learned potential OrbMol-v2, 6 runs (33 to 45 atoms): 255 to 501 s each on 16 vCPUs (AMD EPYC, Intel Xeon).", "rev-vdW-DF2 relaxations and vibrations in plane waves, in the DFT code (45 atoms): 4,243 s on 16 vCPUs (AMD EPYC).", "single points in four functionals in plane waves, in the DFT code, 10 runs (33 to 45 atoms): 105 to 242 s each on 16 vCPUs (AMD EPYC).", "PBE0-D3(BJ) relaxations and vibrations, in the DFT code, 6 runs (33 to 45 atoms): 378 to 1,914 s each on 16 vCPUs (AMD EPYC).", "single points in four functionals, with PBE0's charges and bond orders, in the DFT code, 9 runs (33 to 45 atoms): 169 to 413 s each on 16 vCPUs (AMD EPYC).", "survey of the ways to fall apart, with the learned potential OrbMol-v2 (45 atoms): 127 s on 16 vCPUs (AMD EPYC).", "search over shapes, conformers and spins, with the learned potential OrbMol-v2, 5 runs (4 to 12 atoms): 10 to 26 s each on 4 vCPUs (AMD EPYC).", "PBE0-D3(BJ) relaxations and vibrations, in the DFT code, 5 runs (4 to 12 atoms): 8 to 67 s each on 4 vCPUs (AMD EPYC).", "single points in four functionals, with PBE0's charges and bond orders, in the DFT code, 5 runs (4 to 12 atoms): 8 to 101 s each on 4 vCPUs (AMD EPYC).", "single points in four functionals in plane waves, in the DFT code, 5 runs (4 to 12 atoms): 56 to 113 s each on 8 vCPUs (AMD EPYC).", "search for a saddle point, with the learned potential OrbMol-v2, 5 runs (45 atoms): 770 to 1,335 s each on 16 vCPUs (AMD EPYC, Intel Xeon).", "PBE0-D3(BJ) saddle search and vibrations, in the DFT code, 3 runs (45 atoms): 371 to 983 s each on 16 vCPUs (AMD EPYC)."]}